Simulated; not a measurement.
{"material": "PtSn on Ge(001)", "family": "metallic compounds on silicon and germanium", "design": {"semiconductor": "Ge", "face": "(001)", "contact": "PtSn"}, "name": "PtSn on Ge(001)", "semiconductor": "Ge", "semiconductor_face": "(001)", "contact": "PtSn", "contact_structure": "relaxed from COD 1539840", "contact_space_group": "P6_3/mmc", "spin": "none, so any magnetic order is left out", "terminating_element": null, "segregated_element": null, "method": "Periodic cells of alternating semiconductor and contact, each with two interfaces and its own orientation of the contact, which takes the strain. The learned potential PET-MAD chose each cell's endings and arrangement. Our DFT code then relaxed all but the semiconductor's middle in r²SCAN (PAW, 480 eV). A barrier joins r²SCAN's Fermi level to the bulk's HSE06 band edges through the electrostatic potential in that middle, with spin–orbit coupling in the valence edge. It and the interface energy are means of the cell's two interfaces. The interface energy is against the bulk semiconductor and the strained contact, whose strain energy is the learned potential's, at the chemical potentials given, which are in the middle of any range that is left free, and against the pure element for any added atoms. That with no reservoir has each cell at the potentials that favour it least, of those that the two crystals allow. A relaxation has settled once its forces are under 0.12 eV/Å and the next step promises under 0.03 eV, or once they are under 0.35 eV/Å and two steps have gained under 0.03 eV.", "check_against_measurements": {"summary": "This method failed its comparison with measurements on such contacts. Against published barriers of 12 compound contacts on Si and Ge, half of them sputtered nitrides and most with one reading, it was 0.30 eV off (root mean square). The difference between two contacts was 0.36 eV off, which is worse than the 0.26 eV of predicting none, and had the right sign in only 7 of 18 pairs that differ by 0.2 eV or more. Three of the nitrides, including the worst miss, had an amorphous layer at the interface, which the calculation lacks, but it fails without them too. SiGe and interface energies are unchecked. So these values are this method's, and aren't known to be a real contact's.", "properties": {}}, "known_limit": "In the comparison with measurements, six of the seven contacts on Ge whose electron barriers were calculated under 0.35 eV measure 0.49 to 0.60 eV. So a low calculated electron barrier on Ge, or a high one for holes, is probably not a real contact's.", "notes": ["every interface is clean and at 0 K; the search lets the outer 3 to 4 Å of each crystal mix, which for a reactive metal can take up most or all of the contact, as that may be only 11 Å thick", "the search is short and can miss the lowest arrangement, and the barriers have no image lowering or band bending", "the k-mesh is shifted to leave out the zone's centre, so states at a band's very edge aren't sampled; a negative barrier means that the Fermi level lies in the band, and its size is rough", "VASP supplied the band edges' small steps from the k-mesh to the true extrema, and the spin–orbit shift"], "caution": "Some of these results are doubtful; see the notes after them.", "electron_barrier_eV": 0.68, "hole_barrier_eV": -0.03, "hse06_band_gap_eV": 0.65, "interface_energy_J_per_m2": 0.69, "interface_energy_with_no_reservoir_J_per_m2": 0.91, "values_are": "means over the cells", "cells_without_a_result": 0, "barrier_standard_error_eV": 0.1, "barrier_standard_error_is": "from the 0.14 eV by which such a contact's cells usually scatter", "chemical_potentials_against_the_elements_eV": {"Ge": 0.0, "Pt": -0.67, "Sn": -0.67}, "cells": [{"contact_face": "(10-11)", "contact_strains_percent": [2.3, -3.0], "area_angstrom2": 80.5, "formula": "Ge88Pt30Sn30", "electron_barrier_eV": 0.68, "hole_barrier_eV": -0.03, "interface_energy_J_per_m2": 0.68, "k_mesh": [4, 4, 1], "largest_force_eV_per_angstrom": 0.065, "relaxation_settled": true, "thickest_mixed_layer_angstrom": 0.1, "contact_atoms": 60, "contact_atoms_over_3.6_angstrom_from_the_semiconductors": 40, "structure_from_the_learned_potential": {"lattice_angstrom": [[4.013, 8.027, 0.0], [-8.027, 4.013, 0.0], [0.66, -3.655, 40.538]], "species": ["Pt", "Pt", "Pt", "Sn", "Sn", "Sn", "Pt", "Pt", "Pt", "Sn", "Sn", "Sn", "Pt", "Pt", "Sn", "Sn", "Sn", "Pt", "Ge", "Ge", "Ge", "Ge", "Ge", "Ge", "Ge", "Ge", "Ge", "Ge", "Ge", "Ge", "Ge", "Ge", "Ge", "Ge", "Ge", "Ge", "Ge", "Ge", "Ge", "Ge", "Ge", "Ge", "Ge", "Ge", "Ge", "Ge", "Ge", "Ge", "Ge", "Ge", "Ge", "Ge", "Ge", "Ge", "Ge", "Ge", "Ge", "Ge", "Ge", "Ge", "Ge", "Ge", "Ge", "Ge", "Ge", "Ge", "Ge", "Ge", "Ge", "Ge", "Ge", "Ge", "Ge", "Ge", "Ge", "Ge", "Ge", "Ge", "Ge", "Ge", "Ge", "Ge", "Ge", "Ge", "Ge", "Ge", "Ge", "Ge", "Ge", "Ge", "Ge", "Ge", "Ge", "Ge", "Ge", "Ge", "Ge", "Ge", "Ge", "Ge", "Ge", "Ge", "Ge", "Ge", "Ge", "Pt", "Ge", "Pt", "Pt", "Sn", "Pt", "Sn", "Sn", "Pt", "Pt", "Sn", "Sn", "Sn", "Pt", "Pt", "Pt", "Sn", "Sn", "Sn", "Pt", "Pt", "Pt", "Sn", "Sn", "Sn", "Pt", "Pt", "Pt", "Sn", "Sn", "Sn", "Pt", "Pt", "Pt", "Sn", "Sn", "Sn", "Pt", "Pt", "Pt", "Sn", "Sn", "Sn"], "cartesian_positions_angstrom": [[-6.07, 6.214, -16.709], [1.97, 8.86, -16.657], [-2.045, 7.546, -16.66], [-0.608, 3.203, -16.384], [-0.597, 9.898, -16.362], [-4.594, 8.546, -16.296], [-5.372, 4.146, -15.051], [-1.342, 5.458, -15.029], [2.695, 6.744, -14.916], [-6.124, 6.509, -14.055], [1.848, 9.112, -13.984], [-2.017, 7.851, -13.97], [-0.613, 3.234, -13.529], [-0.587, 10.069, -13.51], [0.844, 5.541, -13.362], [-3.183, 4.372, -13.334], [-3.245, 11.275, -13.248], [-4.529, 8.456, -13.188], [-0.052, 1.686, -11.67], [-4.011, 6.442, -11.66], [-0.062, 9.28, -11.268], [0.068, 6.767, -11.148], [-4.039, 9.747, -11.138], [-6.036, 6.041, -10.197], [-1.98, 1.893, -10.064], [-2.049, 6.173, -10.035], [-1.978, 9.905, -9.836], [1.991, 6.133, -9.778], [-2.018, 4.023, -8.734], [-5.974, 4.055, -8.649], [1.955, 3.97, -8.593], [2.081, 8.115, -8.387], [-2.033, 7.982, -8.365], [-3.979, 4.024, -7.197], [-0.057, 4.009, -7.18], [-7.92, 4.043, -7.081], [-4.093, 8.006, -7.073], [0.026, 8.03, -7.027], [0.001, 10.072, -5.686], [-4.021, 5.992, -5.687], [-4.011, 10.039, -5.68], [0.007, 2.037, -5.685], [0.002, 5.99, -5.681], [2.007, 6.02, -4.257], [-2.007, 2.007, -4.257], [-2.007, 6.02, -4.257], [-2.007, 10.033, -4.257], [-6.02, 6.02, -4.257], [2.007, 8.027, -2.838], [-2.007, 4.013, -2.838], [-2.007, 8.027, -2.838], [-6.02, 4.013, -2.838], [-6.02, 8.027, -2.838], [-4.013, 8.027, -1.419], [0.0, 0.0, -1.419], [0.0, 4.013, -1.419], [0.0, 8.027, -1.419], [-4.013, 4.013, -1.419], [-4.013, 10.033, 0.0], [0.0, 2.007, 0.0], [0.0, 6.02, 0.0], [0.0, 10.033, 0.0], [-4.013, 6.02, 0.0], [-2.007, 6.02, 1.419], [-2.007, 10.033, 1.419], [-6.02, 6.02, 1.419], [2.007, 6.02, 1.419], [-2.007, 2.007, 1.419], [-2.007, 8.027, 2.838], [-6.02, 4.013, 2.838], [-6.02, 8.027, 2.838], [2.007, 8.027, 2.838], [-2.007, 4.013, 2.838], [0.0, 4.013, 4.257], [0.0, 8.027, 4.257], [-4.013, 4.013, 4.257], [-4.013, 8.027, 4.257], [0.0, 0.0, 4.257], [-0.014, 6.011, 5.688], [-0.017, 10.037, 5.673], [-4.004, 6.017, 5.68], [-4.022, 10.032, 5.685], [0.016, 2.013, 5.693], [-2.022, 2.047, 7.079], [1.993, 5.977, 7.107], [-2.017, 10.044, 7.117], [-5.988, 6.027, 7.125], [-2.019, 5.984, 7.134], [1.972, 8.039, 8.418], [-2.107, 8.013, 8.52], [-5.94, 4.028, 8.556], [1.982, 3.992, 8.611], [-1.982, 3.992, 8.618], [-0.021, 0.074, 9.784], [-0.051, 7.971, 9.803], [-4.053, 7.991, 10.077], [0.001, 3.895, 10.103], [-3.964, 4.073, 10.118], [-4.025, 10.171, 11.222], [-0.008, 6.032, 11.316], [0.139, 9.874, 11.337], [-0.003, 1.815, 11.541], [-4.173, 6.064, 11.701], [-2.028, 10.936, 12.467], [2.034, 6.716, 12.565], [-2.04, 1.166, 12.793], [-1.887, 6.399, 12.872], [-6.145, 5.416, 13.107], [-0.958, 8.732, 13.428], [0.961, 3.609, 14.546], [-1.639, 4.784, 14.787], [-3.143, 2.508, 14.792], [-3.162, 9.037, 14.822], [2.353, 5.988, 14.859], [-5.785, 3.356, 14.983], [-0.269, 0.376, 14.912], [-4.215, 5.573, 15.149], [-0.093, 6.922, 15.252], [-0.916, 2.58, 16.361], [-4.953, 7.841, 16.41], [-0.919, 9.263, 16.472], [2.324, 6.118, 17.684], [-5.712, 3.486, 17.736], [-1.676, 4.806, 17.667], [-0.243, 0.416, 17.852], [-4.222, 5.764, 17.957], [-0.224, 7.112, 17.971], [1.261, 9.417, 18.138], [1.23, 2.716, 18.108], [-2.776, 8.067, 18.157], [0.484, 4.958, 19.421], [-3.547, 10.331, 19.412], [-3.512, 3.627, 19.427], [-0.267, 0.537, 20.691], [-4.27, 5.879, 20.732], [-0.265, 7.217, 20.735], [1.203, 2.821, 20.912], [-2.816, 8.186, 20.931], [-2.809, 1.489, 20.933], [-1.345, 3.794, 21.116], [-5.367, 9.137, 21.108], [-1.354, 10.489, 21.091], [1.911, 7.369, 22.42], [-6.115, 4.714, 22.419], [-2.101, 6.044, 22.432], [1.183, 2.915, 23.761], [-2.863, 8.26, 23.76], [-2.848, 1.584, 23.754]]}, "structure_relaxed_in_r2scan": {"lattice_angstrom": [[4.013, 8.027, 0.0], [-8.027, 4.013, 0.0], [0.667, -3.679, 40.489]], "species": ["Pt", "Pt", "Pt", "Sn", "Sn", "Sn", "Pt", "Pt", "Pt", "Sn", "Sn", "Sn", "Pt", "Pt", "Sn", "Sn", "Sn", "Pt", "Ge", "Ge", "Ge", "Ge", "Ge", "Ge", "Ge", "Ge", "Ge", "Ge", "Ge", "Ge", "Ge", "Ge", "Ge", "Ge", "Ge", "Ge", "Ge", "Ge", "Ge", "Ge", "Ge", "Ge", "Ge", "Ge", "Ge", "Ge", "Ge", "Ge", "Ge", "Ge", "Ge", "Ge", "Ge", "Ge", "Ge", "Ge", "Ge", "Ge", "Ge", "Ge", "Ge", "Ge", "Ge", "Ge", "Ge", "Ge", "Ge", "Ge", "Ge", "Ge", "Ge", "Ge", "Ge", "Ge", "Ge", "Ge", "Ge", "Ge", "Ge", "Ge", "Ge", "Ge", "Ge", "Ge", "Ge", "Ge", "Ge", "Ge", "Ge", "Ge", "Ge", "Ge", "Ge", "Ge", "Ge", "Ge", "Ge", "Ge", "Ge", "Ge", "Ge", "Ge", "Ge", "Ge", "Ge", "Pt", "Ge", "Pt", "Pt", "Sn", "Pt", "Sn", "Sn", "Pt", "Pt", "Sn", "Sn", "Sn", "Pt", "Pt", "Pt", "Sn", "Sn", "Sn", "Pt", "Pt", "Pt", "Sn", "Sn", "Sn", "Pt", "Pt", "Pt", "Sn", "Sn", "Sn", "Pt", "Pt", "Pt", "Sn", "Sn", "Sn", "Pt", "Pt", "Pt", "Sn", "Sn", "Sn"], "cartesian_positions_angstrom": [[-6.075, 6.225, -16.687], [1.948, 8.885, -16.648], [-2.06, 7.557, -16.658], [-0.612, 3.207, -16.369], [-0.606, 9.92, -16.351], [-4.594, 8.552, -16.271], [-5.405, 4.145, -14.982], [-1.342, 5.474, -15.026], [2.702, 6.75, -14.902], [-6.128, 6.51, -14.03], [1.865, 9.111, -13.973], [-2.016, 7.87, -13.968], [-0.607, 3.244, -13.508], [-0.568, 10.048, -13.518], [0.835, 5.559, -13.358], [-3.181, 4.37, -13.319], [-3.265, 11.317, -13.191], [-4.527, 8.461, -13.18], [-0.066, 1.703, -11.629], [-4.003, 6.449, -11.64], [-0.074, 9.278, -11.252], [0.066, 6.764, -11.126], [-4.032, 9.76, -11.126], [-6.032, 6.034, -10.182], [-2.009, 1.885, -10.042], [-2.045, 6.166, -10.018], [-1.982, 9.889, -9.81], [1.994, 6.118, -9.768], [-2.025, 4.018, -8.714], [-5.984, 4.044, -8.638], [1.96, 3.962, -8.579], [2.07, 8.101, -8.381], [-2.025, 7.97, -8.348], [-3.99, 4.014, -7.187], [-0.052, 4.01, -7.171], [-7.932, 4.04, -7.082], [-4.086, 7.998, -7.07], [0.025, 8.021, -7.018], [-0.001, 10.066, -5.682], [-4.02, 5.986, -5.684], [-4.012, 10.035, -5.681], [0.006, 2.034, -5.684], [0.004, 5.988, -5.674], [2.007, 6.02, -4.257], [-2.007, 2.007, -4.257], [-2.007, 6.02, -4.257], [-2.007, 10.033, -4.257], [-6.02, 6.02, -4.257], [2.007, 8.027, -2.838], [-2.007, 4.013, -2.838], [-2.007, 8.027, -2.838], [-6.02, 4.013, -2.838], [-6.02, 8.027, -2.838], [-4.013, 8.027, -1.419], [0.0, 0.0, -1.419], [0.0, 4.013, -1.419], [0.0, 8.027, -1.419], [-4.013, 4.013, -1.419], [-4.013, 10.033, 0.0], [0.0, 2.007, 0.0], [0.0, 6.02, 0.0], [0.0, 10.033, 0.0], [-4.013, 6.02, 0.0], [-2.007, 6.02, 1.419], [-2.007, 10.033, 1.419], [-6.02, 6.02, 1.419], [2.007, 6.02, 1.419], [-2.007, 2.007, 1.419], [-2.007, 8.027, 2.838], [-6.02, 4.013, 2.838], [-6.02, 8.027, 2.838], [2.007, 8.027, 2.838], [-2.007, 4.013, 2.838], [0.0, 4.013, 4.257], [0.0, 8.027, 4.257], [-4.013, 4.013, 4.257], [-4.013, 8.027, 4.257], [0.0, 0.0, 4.257], [-0.015, 6.012, 5.685], [-0.013, 10.037, 5.672], [-4.003, 6.017, 5.677], [-4.015, 10.032, 5.683], [0.014, 2.01, 5.692], [-2.021, 2.045, 7.08], [1.995, 5.975, 7.093], [-2.01, 10.039, 7.115], [-5.985, 6.031, 7.117], [-2.018, 5.993, 7.128], [1.983, 8.032, 8.405], [-2.093, 8.015, 8.518], [-5.94, 4.028, 8.539], [1.991, 3.996, 8.591], [-1.979, 3.996, 8.609], [-0.016, 0.068, 9.766], [-0.03, 7.971, 9.792], [-4.05, 7.991, 10.06], [0.013, 3.907, 10.087], [-3.962, 4.069, 10.106], [-4.014, 10.173, 11.218], [0.007, 6.045, 11.319], [0.142, 9.856, 11.347], [0.021, 1.82, 11.501], [-4.173, 6.061, 11.666], [-2.02, 10.971, 12.457], [2.056, 6.738, 12.577], [-2.003, 1.222, 12.795], [-1.893, 6.408, 12.86], [-6.14, 5.451, 13.093], [-0.951, 8.75, 13.446], [0.939, 3.631, 14.526], [-1.654, 4.798, 14.784], [-3.156, 2.521, 14.789], [-3.172, 9.037, 14.812], [2.349, 5.998, 14.879], [-5.796, 3.361, 14.953], [-0.265, 0.354, 14.923], [-4.223, 5.568, 15.124], [-0.088, 6.928, 15.224], [-0.935, 2.569, 16.335], [-4.959, 7.825, 16.374], [-0.903, 9.296, 16.473], [2.329, 6.102, 17.684], [-5.726, 3.505, 17.713], [-1.686, 4.798, 17.642], [-0.243, 0.412, 17.859], [-4.227, 5.771, 17.948], [-0.23, 7.095, 17.928], [1.263, 9.395, 18.128], [1.218, 2.716, 18.069], [-2.765, 8.068, 18.128], [0.472, 4.952, 19.395], [-3.535, 10.328, 19.388], [-3.526, 3.621, 19.394], [-0.258, 0.532, 20.695], [-4.269, 5.865, 20.736], [-0.266, 7.213, 20.712], [1.204, 2.815, 20.888], [-2.817, 8.171, 20.898], [-2.805, 1.49, 20.911], [-1.352, 3.792, 21.075], [-5.37, 9.134, 21.064], [-1.354, 10.479, 21.068], [1.91, 7.366, 22.39], [-6.099, 4.722, 22.425], [-2.096, 6.044, 22.421], [1.184, 2.929, 23.744], [-2.867, 8.268, 23.737], [-2.868, 1.57, 23.742]]}}, {"contact_face": "(10-10)", "contact_strains_percent": [3.6, 2.9], "area_angstrom2": 96.6, "formula": "Ge102Pt40Sn32", "electron_barrier_eV": 0.68, "hole_barrier_eV": -0.03, "interface_energy_J_per_m2": 0.69, "rough_electron_barriers_at_the_semiconductors_upper_and_lower_faces_from_the_field_in_its_middle_eV": [0.76, 0.59], "k_mesh": [6, 2, 1], "largest_force_eV_per_angstrom": 0.086, "relaxation_settled": true, "thickest_mixed_layer_angstrom": 1.8, "contact_atoms": 72, "contact_atoms_over_3.6_angstrom_from_the_semiconductors": 48, "structure_from_the_learned_potential": {"lattice_angstrom": [[4.013, 4.013, 0.0], [-12.04, 12.04, 0.0], [-1.192, -2.165, 39.383]], "species": ["Sn", "Sn", "Sn", "Sn", "Sn", "Sn", "Sn", "Sn", "Pt", "Pt", "Pt", "Pt", "Pt", "Pt", "Pt", "Ge", "Ge", "Ge", "Ge", "Ge", "Ge", "Ge", "Ge", "Ge", "Ge", "Ge", "Ge", "Ge", "Ge", "Ge", "Ge", "Ge", "Ge", "Ge", "Ge", "Ge", "Ge", "Ge", "Ge", "Ge", "Ge", "Ge", "Ge", "Ge", "Ge", "Ge", "Ge", "Ge", "Ge", "Ge", "Ge", "Ge", "Ge", "Ge", "Ge", "Ge", "Ge", "Ge", "Ge", "Ge", "Ge", "Ge", "Ge", "Ge", "Ge", "Ge", "Ge", "Ge", "Ge", "Ge", "Ge", "Ge", "Ge", "Ge", "Ge", "Ge", "Ge", "Ge", "Ge", "Ge", "Ge", "Ge", "Ge", "Ge", "Ge", "Ge", "Ge", "Ge", "Ge", "Ge", "Ge", "Ge", "Ge", "Ge", "Ge", "Ge", "Ge", "Ge", "Ge", "Ge", "Ge", "Ge", "Ge", "Ge", "Ge", "Ge", "Ge", "Ge", "Ge", "Ge", "Pt", "Ge", "Ge", "Ge", "Ge", "Ge", "Ge", "Ge", "Pt", "Pt", "Pt", "Pt", "Pt", "Pt", "Pt", "Pt", "Sn", "Sn", "Sn", "Sn", "Sn", "Sn", "Sn", "Sn", "Pt", "Pt", "Pt", "Pt", "Pt", "Pt", "Pt", "Pt", "Sn", "Sn", "Sn", "Sn", "Sn", "Sn", "Sn", "Sn", "Pt", "Pt", "Pt", "Pt", "Pt", "Pt", "Pt", "Pt", "Sn", "Sn", "Sn", "Sn", "Sn", "Sn", "Sn", "Sn", "Pt", "Pt", "Pt", "Pt", "Pt", "Pt", "Pt", "Pt"], "cartesian_positions_angstrom": [[-0.169, 2.357, -15.352], [-6.101, 8.49, -15.171], [-9.194, 11.434, -15.234], [-3.09, 5.422, -15.222], [0.512, 5.944, -14.156], [-8.706, 14.988, -14.057], [-5.656, 12.106, -13.909], [-2.263, 9.111, -13.837], [0.899, 3.492, -13.098], [-7.298, 7.728, -12.854], [-4.526, 8.212, -12.862], [-3.837, 4.264, -12.902], [-8.082, 12.283, -12.872], [-1.077, 1.485, -12.869], [-10.463, 10.823, -12.722], [-1.43, 4.015, -12.288], [-10.698, 13.232, -12.134], [-7.836, 9.978, -11.78], [-4.144, 6.264, -11.451], [-4.08, 10.018, -11.317], [-0.373, 6.338, -11.322], [-7.744, 13.706, -10.932], [1.908, 5.967, -10.411], [-6.097, 10.062, -9.957], [-2.05, 10.054, -9.923], [-9.6, 10.012, -9.893], [-9.936, 13.982, -9.906], [-2.278, 6.167, -9.836], [-2.048, 3.954, -8.716], [1.996, 4.088, -8.694], [-6.044, 8.054, -8.526], [-5.961, 12.02, -8.49], [-9.95, 12.006, -8.472], [-2.029, 8.115, -8.418], [-0.026, 4.017, -7.231], [3.995, 4.015, -7.177], [-3.968, 3.986, -7.119], [-7.998, 8.019, -7.053], [-4.055, 8.048, -7.061], [-7.968, 12.071, -7.051], [-8.018, 10.043, -5.663], [-8.029, 14.088, -5.674], [-4.008, 6.004, -5.686], [-4.016, 10.036, -5.644], [0.002, 2.022, -5.735], [-0.003, 5.987, -5.707], [-2.007, 10.033, -4.257], [-6.02, 10.033, -4.257], [2.007, 6.02, -4.257], [-2.007, 6.02, -4.257], [-6.02, 14.047, -4.257], [2.007, 2.007, -4.257], [-6.02, 8.027, -2.838], [-6.02, 12.04, -2.838], [-2.007, 4.013, -2.838], [-2.007, 8.027, -2.838], [-10.033, 12.04, -2.838], [2.007, 4.013, -2.838], [0.0, 8.027, -1.419], [-4.013, 8.027, -1.419], [4.013, 4.013, -1.419], [0.0, 4.013, -1.419], [-4.013, 12.04, -1.419], [-8.027, 12.04, -1.419], [-4.013, 6.02, 0.0], [-4.013, 10.033, 0.0], [0.0, 2.007, 0.0], [0.0, 6.02, 0.0], [-8.027, 10.033, 0.0], [-8.027, 14.047, 0.0], [2.007, 6.02, 1.419], [-2.007, 6.02, 1.419], [-6.02, 14.047, 1.419], [2.007, 2.007, 1.419], [-2.007, 10.033, 1.419], [-6.02, 10.033, 1.419], [-2.007, 4.013, 2.838], [-2.007, 8.027, 2.838], [-10.033, 12.04, 2.838], [2.007, 4.013, 2.838], [-6.02, 8.027, 2.838], [-6.02, 12.04, 2.838], [4.013, 4.013, 4.257], [0.0, 4.013, 4.257], [-4.013, 12.04, 4.257], [-8.027, 12.04, 4.257], [0.0, 8.027, 4.257], [-4.013, 8.027, 4.257], [0.035, 2.015, 5.658], [0.007, 6.014, 5.704], [-8.075, 10.027, 5.708], [-8.031, 14.056, 5.696], [-4.024, 6.018, 5.644], [-4.004, 10.023, 5.709], [-1.936, 2.002, 7.085], [-6.046, 10.014, 7.106], [-2.064, 6.018, 7.086], [1.999, 2.051, 7.124], [-1.955, 9.941, 7.122], [-10.082, 10.064, 7.175], [-5.967, 7.949, 8.49], [-2.071, 4.01, 8.494], [-6.199, 12.012, 8.587], [-10.057, 12.135, 8.606], [2.015, 4.055, 8.577], [-1.9, 7.946, 8.619], [-0.056, 4.723, 9.726], [-4.028, 11.805, 9.786], [-3.951, 7.968, 9.96], [0.084, 7.291, 10.065], [-8.152, 12.039, 10.125], [-0.083, 0.2, 10.143], [-7.052, 14.088, 10.87], [-7.524, 9.843, 11.006], [-3.99, 9.969, 11.457], [-9.676, 13.037, 11.924], [-3.894, 6.443, 11.881], [-0.667, 3.806, 11.904], [-3.244, 4.063, 12.361], [-0.192, 1.289, 12.432], [-9.317, 10.602, 12.593], [-1.471, 6.248, 12.656], [1.762, 3.305, 12.709], [-6.182, 7.067, 12.768], [-7.233, 12.505, 12.89], [-6.009, 9.894, 12.873], [-4.606, 12.094, 13.728], [1.219, 5.748, 13.665], [-1.693, 8.673, 13.718], [-7.832, 14.966, 13.864], [0.667, 2.237, 14.991], [-2.358, 5.206, 14.967], [-5.264, 8.274, 15.022], [-8.324, 11.335, 15.1], [-7.786, 8.818, 16.201], [-10.825, 11.818, 16.198], [-1.828, 2.742, 16.073], [-4.802, 5.75, 16.106], [-5.772, 10.806, 16.021], [-8.847, 13.842, 16.164], [0.168, 4.768, 16.059], [-2.798, 7.776, 16.074], [-3.286, 10.292, 17.222], [-6.314, 13.278, 17.221], [2.669, 4.292, 17.192], [-0.308, 7.262, 17.198], [-6.726, 9.84, 18.486], [-9.787, 12.807, 18.527], [-0.808, 3.792, 18.44], [-3.792, 6.82, 18.465], [-9.285, 10.279, 19.564], [-0.289, 1.265, 19.515], [-3.312, 4.312, 19.544], [-6.283, 7.312, 19.604], [-7.287, 12.296, 19.605], [1.701, 3.286, 19.551], [-1.299, 6.306, 19.575], [-4.263, 9.305, 19.612], [-4.768, 11.812, 20.72], [-7.807, 14.815, 20.621], [1.242, 5.829, 20.59], [-1.74, 8.846, 20.733], [-8.309, 11.254, 21.95], [0.688, 2.228, 21.882], [-2.352, 5.301, 21.932], [-5.306, 8.279, 22.002], [-10.853, 11.768, 22.986], [-1.82, 2.761, 22.998], [-4.762, 5.792, 23.207], [-7.807, 8.8, 23.117], [-8.835, 13.762, 22.958], [0.196, 4.778, 22.855], [-2.789, 7.832, 23.036], [-5.805, 10.802, 23.081]]}, "structure_relaxed_in_r2scan": {"lattice_angstrom": [[4.013, 4.013, 0.0], [-12.04, 12.04, 0.0], [-1.193, -2.184, 39.312]], "species": ["Sn", "Sn", "Sn", "Sn", "Sn", "Sn", "Sn", "Sn", "Pt", "Pt", "Pt", "Pt", "Pt", "Pt", "Pt", "Ge", "Ge", "Ge", "Ge", "Ge", "Ge", "Ge", "Ge", "Ge", "Ge", "Ge", "Ge", "Ge", "Ge", "Ge", "Ge", "Ge", "Ge", "Ge", "Ge", "Ge", "Ge", "Ge", "Ge", "Ge", "Ge", "Ge", "Ge", "Ge", "Ge", "Ge", "Ge", "Ge", "Ge", "Ge", "Ge", "Ge", "Ge", "Ge", "Ge", "Ge", "Ge", "Ge", "Ge", "Ge", "Ge", "Ge", "Ge", "Ge", "Ge", "Ge", "Ge", "Ge", "Ge", "Ge", "Ge", "Ge", "Ge", "Ge", "Ge", "Ge", "Ge", "Ge", "Ge", "Ge", "Ge", "Ge", "Ge", "Ge", "Ge", "Ge", "Ge", "Ge", "Ge", "Ge", "Ge", "Ge", "Ge", "Ge", "Ge", "Ge", "Ge", "Ge", "Ge", "Ge", "Ge", "Ge", "Ge", "Ge", "Ge", "Ge", "Ge", "Ge", "Ge", "Ge", "Pt", "Ge", "Ge", "Ge", "Ge", "Ge", "Ge", "Ge", "Pt", "Pt", "Pt", "Pt", "Pt", "Pt", "Pt", "Pt", "Sn", "Sn", "Sn", "Sn", "Sn", "Sn", "Sn", "Sn", "Pt", "Pt", "Pt", "Pt", "Pt", "Pt", "Pt", "Pt", "Sn", "Sn", "Sn", "Sn", "Sn", "Sn", "Sn", "Sn", "Pt", "Pt", "Pt", "Pt", "Pt", "Pt", "Pt", "Pt", "Sn", "Sn", "Sn", "Sn", "Sn", "Sn", "Sn", "Sn", "Pt", "Pt", "Pt", "Pt", "Pt", "Pt", "Pt", "Pt"], "cartesian_positions_angstrom": [[-0.179, 2.358, -15.331], [-6.109, 8.48, -15.152], [-9.195, 11.444, -15.198], [-3.11, 5.413, -15.201], [0.517, 5.948, -14.118], [-8.697, 14.97, -14.005], [-5.664, 12.125, -13.844], [-2.267, 9.123, -13.807], [0.876, 3.49, -13.129], [-7.308, 7.721, -12.816], [-4.525, 8.121, -12.869], [-3.859, 4.263, -12.871], [-8.103, 12.279, -12.834], [-1.07, 1.43, -12.841], [-10.467, 10.828, -12.647], [-1.434, 3.95, -12.211], [-10.708, 13.269, -12.101], [-7.848, 9.967, -11.745], [-4.131, 6.226, -11.393], [-4.08, 9.946, -11.347], [-0.331, 6.375, -11.292], [-7.77, 13.671, -10.892], [1.925, 5.98, -10.361], [-6.088, 10.046, -9.96], [-2.065, 10.053, -9.918], [-9.614, 10.026, -9.884], [-9.951, 13.997, -9.869], [-2.257, 6.139, -9.825], [-2.044, 3.949, -8.677], [2.005, 4.104, -8.654], [-6.054, 8.049, -8.522], [-5.967, 12.009, -8.494], [-9.963, 12.006, -8.455], [-2.017, 8.105, -8.423], [-0.021, 4.032, -7.206], [3.994, 4.011, -7.15], [-3.972, 3.994, -7.105], [-8.002, 8.017, -7.047], [-4.054, 8.048, -7.073], [-7.974, 12.066, -7.052], [-8.02, 10.04, -5.663], [-8.026, 14.078, -5.673], [-4.006, 6.012, -5.686], [-4.019, 10.031, -5.646], [0.004, 2.027, -5.729], [-0.006, 6.0, -5.698], [-2.007, 10.033, -4.257], [-6.02, 10.033, -4.257], [2.007, 6.02, -4.257], [-2.007, 6.02, -4.257], [-6.02, 14.047, -4.257], [2.007, 2.007, -4.257], [-6.02, 8.027, -2.838], [-6.02, 12.04, -2.838], [-2.007, 4.013, -2.838], [-2.007, 8.027, -2.838], [-10.033, 12.04, -2.838], [2.007, 4.013, -2.838], [0.0, 8.027, -1.419], [-4.013, 8.027, -1.419], [4.013, 4.013, -1.419], [0.0, 4.013, -1.419], [-4.013, 12.04, -1.419], [-8.027, 12.04, -1.419], [-4.013, 6.02, 0.0], [-4.013, 10.033, 0.0], [0.0, 2.007, 0.0], [0.0, 6.02, 0.0], [-8.027, 10.033, 0.0], [-8.027, 14.047, 0.0], [2.007, 6.02, 1.419], [-2.007, 6.02, 1.419], [-6.02, 14.047, 1.419], [2.007, 2.007, 1.419], [-2.007, 10.033, 1.419], [-6.02, 10.033, 1.419], [-2.007, 4.013, 2.838], [-2.007, 8.027, 2.838], [-10.033, 12.04, 2.838], [2.007, 4.013, 2.838], [-6.02, 8.027, 2.838], [-6.02, 12.04, 2.838], [4.013, 4.013, 4.257], [0.0, 4.013, 4.257], [-4.013, 12.04, 4.257], [-8.027, 12.04, 4.257], [0.0, 8.027, 4.257], [-4.013, 8.027, 4.257], [0.028, 2.011, 5.644], [0.003, 6.013, 5.702], [-8.051, 10.029, 5.708], [-8.022, 14.06, 5.696], [-4.022, 6.022, 5.643], [-3.987, 10.03, 5.706], [-1.94, 2.018, 7.063], [-6.02, 10.012, 7.1], [-2.061, 6.026, 7.08], [2.0, 2.053, 7.098], [-1.95, 9.955, 7.123], [-10.056, 10.064, 7.178], [-5.954, 7.972, 8.494], [-2.053, 4.012, 8.482], [-6.174, 12.007, 8.584], [-10.067, 12.159, 8.591], [1.995, 4.063, 8.54], [-1.879, 7.96, 8.61], [-0.053, 4.74, 9.718], [-4.004, 11.865, 9.806], [-3.939, 7.962, 9.944], [0.104, 7.32, 10.035], [-8.135, 12.057, 10.094], [-0.099, 0.189, 10.085], [-7.107, 14.118, 10.883], [-7.497, 9.905, 11.074], [-3.964, 9.984, 11.418], [-9.722, 13.027, 11.846], [-3.884, 6.421, 11.881], [-0.659, 3.809, 11.901], [-3.218, 4.029, 12.35], [-0.223, 1.253, 12.402], [-9.396, 10.587, 12.602], [-1.472, 6.231, 12.674], [1.725, 3.278, 12.74], [-6.167, 7.04, 12.754], [-7.279, 12.461, 12.9], [-5.913, 9.901, 12.904], [-4.598, 12.134, 13.725], [1.228, 5.736, 13.652], [-1.689, 8.655, 13.7], [-7.861, 14.953, 13.858], [0.661, 2.23, 14.984], [-2.372, 5.18, 14.963], [-5.266, 8.259, 15.015], [-8.352, 11.298, 15.089], [-7.794, 8.808, 16.224], [-10.836, 11.816, 16.192], [-1.809, 2.722, 16.057], [-4.801, 5.747, 16.076], [-5.778, 10.802, 15.983], [-8.843, 13.824, 16.141], [0.162, 4.777, 16.057], [-2.801, 7.788, 16.077], [-3.286, 10.288, 17.202], [-6.337, 13.25, 17.215], [2.655, 4.266, 17.176], [-0.306, 7.273, 17.171], [-6.706, 9.87, 18.472], [-9.772, 12.804, 18.519], [-0.818, 3.779, 18.432], [-3.802, 6.817, 18.445], [-9.268, 10.255, 19.528], [-0.281, 1.239, 19.499], [-3.317, 4.316, 19.529], [-6.298, 7.324, 19.58], [-7.286, 12.289, 19.626], [1.687, 3.283, 19.542], [-1.302, 6.3, 19.534], [-4.259, 9.295, 19.608], [-4.768, 11.811, 20.715], [-7.796, 14.806, 20.603], [1.243, 5.836, 20.55], [-1.722, 8.86, 20.706], [-8.32, 11.225, 21.935], [0.674, 2.201, 21.864], [-2.345, 5.306, 21.91], [-5.315, 8.275, 21.99], [-10.852, 11.766, 22.98], [-1.833, 2.764, 22.959], [-4.76, 5.79, 23.188], [-7.801, 8.788, 23.109], [-8.828, 13.747, 22.945], [0.203, 4.758, 22.818], [-2.793, 7.83, 22.988], [-5.808, 10.798, 23.071]]}}], "notes_on_the_results": {"notes": ["at hole barriers under 0.02 eV the Fermi level is inside r²SCAN's own valence band, whose holes may hold the barrier up", "in 1 of its 2 cells the two crystals have mixed, so the interface isn't abrupt: the barrier there is that of the mixed layer found, and not of the contact's own crystal and face, and the interface energy includes the heat of that reaction, as far as this thin cell and short search let it go", "the search could add or remove atoms at the chemical potentials given, as if from a reservoir, and the interface energy includes what that gained; had the two crystals been their only source, with pure elements left over, the same cells would give 0.91 J/m², or less if those elements reacted in turn"]}, "run_times": ["structure search with the learned potential PET-MAD, 2 runs (148 to 174 atoms): 687 to 1,033 s each on 16 vCPUs (AMD EPYC).", "r²SCAN relaxation in our DFT code (148 atoms): 163 s on 16 vCPUs (AMD EPYC).", "r²SCAN single point in our DFT code (148 atoms): 413 s on 60 vCPUs (Intel Xeon).", "r²SCAN relaxation in our DFT code (174 atoms): 146 s on 60 vCPUs (Intel Xeon).", "r²SCAN single point in our DFT code (174 atoms): 474 s on 60 vCPUs (AMD EPYC)."]}